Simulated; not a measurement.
{"formula": "C6H6I2N2O", "space_group": "P-1", "property": "spin–orbit splittings at the band edges", "method": {"name": "r²SCAN with spin–orbit coupling", "program": "dft", "known_error": "In our tests on 11 semiconductors with no atom heavier than tellurium, r²SCAN's split-off energies were typically 5% under the measured ones (in Carrier and Wei, arXiv:cond-mat/0403409), while its gaps are usually too narrow, and its spin splittings have had only one test against measurement (Sakano et al., arXiv:1205.3005)."}, "notes": ["The bands, and so the gap, were made self-consistent with spin–orbit coupling, with no atom moved.", "The crystal has an inversion, which with time reversal keeps every level twofold, so no band's spins are split.", "Coordinates of k are in the reciprocal axes of the conventional cell.", "The remaining notes are on the crystal's structure and ground state.", "In a crystal of molecules, the gap in r²SCAN+rVV10 was typically 35 to 45% narrower than by G₀W₀ in our tests.", "With spin–orbit coupling a gap in r²SCAN+rVV10 is usually too narrow, so it needn't be nearer the real one than the gap without."], "values": {"r²SCAN_gap_without_the_coupling_eV": 2.26, "r²SCAN_gap_with_the_coupling_eV": 2.05, "valence_top_at": "near k = (0.29, 0.08, 0)", "conduction_bottom_at": "near k = (0.31, −0.29, 0.42)", "valence_spin_splitting_meV": 0, "valence_spin_splitting_coefficient_α_eV_Å": 0, "conduction_spin_splitting_meV": 0, "conduction_spin_splitting_coefficient_α_eV_Å": 0}, "structure": {"cell": {"a": 7.573, "b": 7.596, "c": 8.148, "alpha": 80.56, "beta": 72.32, "gamma": 86.56}, "sites": [["C", "2i", 0.0522, 0.2435, 0.4], ["C", "2i", 0.0556, 0.7145, 0.4402], ["C", "2i", 0.1381, 0.1214, 0.7017], ["C", "2i", 0.2077, 0.1339, 0.3931], ["C", "2i", 0.2482, 0.0697, 0.548], ["C", "2i", 0.3318, 0.0763, 0.2281], ["H", "2i", 0.0085, 0.294, 0.286], ["H", "2i", 0.1813, 0.6345, 0.4273], ["H", "2i", 0.1673, 0.0782, 0.8244], ["H", "2i", 0.2443, 0.2806, 0.0721], ["H", "2i", 0.3636, 0.9793, 0.549], ["H", "2i", 0.4055, 0.133, 0.9632], ["O", "2i", 0.441, 0.9499, 0.2371], ["N", "2i", 0.0108, 0.7737, 0.2945], ["N", "2i", 0.3149, 0.1639, 0.0771], ["I", "2i", 0.187, 0.6781, 0.0287], ["I", "2i", 0.3907, 0.549, 0.7163]], "relaxed_in": "r²SCAN+rVV10", "starting_structure": "a measured one from the Crystallography Open Database"}, "ground_state": {"method": "r²SCAN+rVV10", "program": "dft", "energy_above_hull_meV_per_atom": 215, "magnetic_order": "none"}, "notes_on_the_results": {"notes": ["Without the coupling, neither edge is a threefold level that lies clear of the other bands, so no split-off energy is given."]}, "run_times": {"this_property": ["r²SCAN single point, 2 runs (34 atoms): 4 s (3×3×3 k-mesh) and 12 s (96 k-points) on 16 vCPUs (AMD EPYC).", "r²SCAN single point with band energies, 3 runs (34 atoms, 3×3×3 k-mesh): from 8 s (bands at 44 k-points) to 53 s (bands at 106 k-points) on 16 vCPUs, summing to 75 s.", "r²SCAN+SOC single point with band energies (34 atoms, 3×3×3 k-mesh, with a search for the band edges over many further k-points): 62 s on 16 vCPUs (Intel Xeon).", "Together these used 41 vCPU-minutes."]}}